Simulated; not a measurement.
{"material": "amorphous Sc₀.₇Ca₀.₃O₁.₃₅ on 4H-SiC", "family": "amorphous insulators on GaN and silicon carbide", "design": {"channel": "4H-SiC", "host": "Sc", "guest": "Ca", "share": 0.3, "nitrogen": 0}, "what": "one periodic stack of amorphous Sc₀.₇Ca₀.₃O₁.₃₅ and 4H-SiC(0001), with two interfaces", "formula": "Ca13Sc30C120H24O70Si120", "method": "Quenched from the melt with the learned potential PET-MAD, and partly relaxed in r²SCAN with the channel's inner planes held. The barriers use this stack's line-up, HSE06 edges for the channel, and dielectric-dependent PBE0 edges for the vibrating glass. The channel is two mirrored halves, whose backs are capped with hydrogen and face each other across a gap.", "check_against_measurements": {"summary": "Barriers for holes were compared with 18 photoemission values from three groups, mostly of simple oxides on GaN. A change of insulator within one group's values was 0.63 eV off, against 1.03 eV for predicting no change, but among the metal oxides alone it was hardly better than predicting no change. Barriers for electrons failed the same check (1.6 eV off, no better than no change), and oxynitrides, the interface's own dipole and the other properties are unchecked.", "properties": {"barrier for holes": {"bar": "missed, with an error in a change of 0.63 eV, where 0.5 was allowed and predicting no change gives 1.03", "least_change_taken_as_resolved": "0.65 eV"}}, "failed": {"barrier for electrons": "an error in a change of 1.63 eV, against a bar of 0.50 and 1.60 for predicting no change"}}, "known_limit": "Against 12 measured cases on GaN and SiC, ten of this method's conduction edges were within about 0.8 eV, as often high as low. MgO's was about 3 eV too low, and that of an oxide of Al and Ti 1.5 eV too high. So a change in the barrier for electrons between insulators was no better than predicting none.", "caveats": ["By our own rule, a cell is partly crystallised if its cations' strongest Bragg peak is over half a perfect crystal's. Glassy ones have 0.15 to 0.4 of it, and some lie between.", "The hybrid's gaps of these glasses can miss those of real films by about 2 eV either way. Silica's is 9.9 eV against a measured 8.9 (Afanas'ev and Stesmans, 2000), and MgO's barriers on GaN are 2.3 eV for holes and 0.1 for electrons, against a measured 1.2 and 2.8 (Supardan and colleagues, 2019)."], "quench_ps": 13.8, "partly_crystallised": false, "strongest_bragg_peak_of_the_cations": 0.224, "barriers_ev": {"electrons": -0.323, "holes": 2.944}, "r2scan_gap_at_one_k_point_ev": 1.535, "largest_force_left_ev_angstrom": 0.275, "structure_from_learned_potential": {"lattice_angstrom": [[9.228, 5.328, 0.0], [-9.228, 5.328, 0.0], [0.0, 0.0, 46.786]], "sites_fractional": [["Si", 0.0024, 0.5066, 0.5878], ["Si", 0.1733, 0.8353, 0.5853], ["Si", 0.9985, 0.997, 0.5862], ["Si", 0.1658, 0.3286, 0.5879], ["Si", 0.3352, 0.6652, 0.5862], ["Si", 0.3289, 0.1624, 0.5859], ["Si", 0.5039, 0.5026, 0.5869], ["Si", 0.6679, 0.8342, 0.5853], ["Si", 0.5052, 0.0012, 0.5868], ["Si", 0.6687, 0.3331, 0.5851], ["Si", 0.8372, 0.6679, 0.5852], ["Si", 0.8334, 0.1663, 0.5871], ["C", 0.1696, 0.6668, 0.5725], ["C", 0.3384, 0.0013, 0.5725], ["C", 0.1646, 0.1647, 0.5722], ["C", 0.3339, 0.4975, 0.5737], ["C", 0.5006, 0.8328, 0.5725], ["C", 0.4988, 0.333, 0.5732], ["C", 0.669, 0.6675, 0.5725], ["C", 0.8338, 0.0005, 0.5725], ["C", 0.6684, 0.1659, 0.5722], ["C", 0.8356, 0.5013, 0.5721], ["C", 0.0042, 0.8336, 0.5723], ["C", 0.0014, 0.3359, 0.5746], ["Si", 0.1669, 0.6663, 0.5322], ["Si", 0.3345, 0.0003, 0.5321], ["Si", 0.166, 0.1665, 0.5322], ["Si", 0.3331, 0.4991, 0.5326], ["Si", 0.4999, 0.8334, 0.5321], ["Si", 0.4994, 0.3334, 0.5324], ["Si", 0.6668, 0.6666, 0.532], ["Si", 0.8335, 0.0004, 0.5322], ["Si", 0.6668, 0.1661, 0.5321], ["Si", 0.8341, 0.5003, 0.532], ["Si", 0.0009, 0.8335, 0.532], ["Si", 0.0002, 0.3339, 0.5331], ["C", 0.1667, 0.5, 0.5186], ["C", 0.3333, 0.8333, 0.5186], ["C", 0.1667, 1.0, 0.5186], ["C", 0.3333, 0.3333, 0.5186], ["C", 0.5, 0.6667, 0.5186], ["C", 0.5, 0.1667, 0.5186], ["C", 0.6667, 0.5, 0.5186], ["C", 0.8333, 0.8333, 0.5186], ["C", 0.6667, 1.0, 0.5186], ["C", 0.8333, 0.3333, 0.5186], ["C", 0.0, 0.6667, 0.5186], ["C", 0.0, 0.1667, 0.5186], ["Si", 0.1667, 0.5, 0.4781], ["Si", 0.3333, 0.8333, 0.4781], ["Si", 0.1667, 1.0, 0.4781], ["Si", 0.3333, 0.3333, 0.4781], ["Si", 0.5, 0.6667, 0.4781], ["Si", 0.5, 0.1667, 0.4781], ["Si", 0.6667, 0.5, 0.4781], ["Si", 0.8333, 0.8333, 0.4781], ["Si", 0.6667, 1.0, 0.4781], ["Si", 0.8333, 0.3333, 0.4781], ["Si", 0.0, 0.6667, 0.4781], ["Si", 0.0, 0.1667, 0.4781], ["C", 0.1667, 0.6667, 0.4646], ["C", 0.3333, 0.0, 0.4646], ["C", 0.1667, 0.1667, 0.4646], ["C", 0.3333, 0.5, 0.4646], ["C", 0.5, 0.8333, 0.4646], ["C", 0.5, 0.3333, 0.4646], ["C", 0.6667, 0.6667, 0.4646], ["C", 0.8333, 0.0, 0.4646], ["C", 0.6667, 0.1667, 0.4646], ["C", 0.8333, 0.5, 0.4646], ["C", 0.0, 0.8333, 0.4646], ["C", 0.0, 0.3333, 0.4646], ["Si", 0.1667, 0.6667, 0.4243], ["Si", 0.3333, 0.0, 0.4243], ["Si", 0.1667, 0.1667, 0.4243], ["Si", 0.3333, 0.5, 0.4243], ["Si", 0.5, 0.8333, 0.4243], ["Si", 0.5, 0.3333, 0.4243], ["Si", 0.6667, 0.6667, 0.4243], ["Si", 0.8333, 0.0, 0.4243], ["Si", 0.6667, 0.1667, 0.4243], ["Si", 0.8333, 0.5, 0.4243], ["Si", 0.0, 0.8333, 0.4243], ["Si", 0.0, 0.3333, 0.4243], ["C", 1.0, 0.5, 0.411], ["C", 0.1667, 0.8333, 0.411], ["C", 0.0, 0.0, 0.411], ["C", 0.1667, 0.3333, 0.411], ["C", 0.3333, 0.6667, 0.411], ["C", 0.3333, 0.1667, 0.411], ["C", 0.5, 0.5, 0.411], ["C", 0.6667, 0.8333, 0.411], ["C", 0.5, 1.0, 0.411], ["C", 0.6667, 0.3333, 0.411], ["C", 0.8333, 0.6667, 0.411], ["C", 0.8333, 0.1667, 0.411], ["Si", 1.0, 0.5, 0.3705], ["Si", 0.1667, 0.8333, 0.3705], ["Si", 0.0, 0.0, 0.3705], ["Si", 0.1667, 0.3333, 0.3705], ["Si", 0.3333, 0.6667, 0.3705], ["Si", 0.3333, 0.1667, 0.3705], ["Si", 0.5, 0.5, 0.3705], ["Si", 0.6667, 0.8333, 0.3705], ["Si", 0.5, 1.0, 0.3705], ["Si", 0.6667, 0.3333, 0.3705], ["Si", 0.8333, 0.6667, 0.3705], ["Si", 0.8333, 0.1667, 0.3705], ["C", 0.1667, 0.6667, 0.357], ["C", 0.3333, 0.0, 0.357], ["C", 0.1667, 0.1667, 0.357], ["C", 0.3333, 0.5, 0.357], ["C", 0.5, 0.8333, 0.357], ["C", 0.5, 0.3333, 0.357], ["C", 0.6667, 0.6667, 0.357], ["C", 0.8333, 0.0, 0.357], ["C", 0.6667, 0.1667, 0.357], ["C", 0.8333, 0.5, 0.357], ["C", 0.0, 0.8333, 0.357], ["C", 0.0, 0.3333, 0.357], ["H", 0.1667, 0.6667, 0.3341], ["H", 0.3333, 0.0, 0.3341], ["H", 0.1667, 0.1667, 0.3341], ["H", 0.3333, 0.5, 0.3341], ["H", 0.5, 0.8333, 0.3341], ["H", 0.5, 0.3333, 0.3341], ["H", 0.6667, 0.6667, 0.3341], ["H", 0.8333, 0.0, 0.3341], ["H", 0.6667, 0.1667, 0.3341], ["H", 0.8333, 0.5, 0.3341], ["H", 0.0, 0.8333, 0.3341], ["H", 0.0, 0.3333, 0.3341], ["Si", 0.9953, 0.5009, 0.9983], ["Si", 0.1648, 0.8389, 0.9991], ["Si", 0.0019, 0.008, 0.0014], ["Si", 0.1656, 0.3357, 0.9988], ["Si", 0.3296, 0.6674, 0.9992], ["Si", 0.334, 0.171, 0.9991], ["Si", 0.5002, 0.5071, 0.9982], ["Si", 0.6736, 0.8426, 0.9999], ["Si", 0.4995, 0.002, 0.9998], ["Si", 0.6658, 0.3404, 0.9985], ["Si", 0.8365, 0.6736, 0.0011], ["Si", 0.8323, 0.1751, 0.9999], ["C", 0.1633, 0.6698, 0.0123], ["C", 0.333, 0.0035, 0.0128], ["C", 0.1694, 0.1717, 0.0136], ["C", 0.3325, 0.5025, 0.0126], ["C", 0.5007, 0.8351, 0.0127], ["C", 0.4995, 0.3386, 0.0123], ["C", 0.6677, 0.672, 0.0131], ["C", 0.8357, 0.0089, 0.0139], ["C", 0.6646, 0.1722, 0.0129], ["C", 0.832, 0.5034, 0.0132], ["C", 0.0011, 0.8399, 0.014], ["C", 0.0006, 0.3382, 0.0129], ["Si", 0.1658, 0.667, 0.0531], ["Si", 0.3331, 0.0005, 0.0534], ["Si", 0.1675, 0.1678, 0.0537], ["Si", 0.3332, 0.5002, 0.0532], ["Si", 0.5, 0.8333, 0.0533], ["Si", 0.4999, 0.3343, 0.0531], ["Si", 0.6664, 0.6673, 0.0535], ["Si", 0.8337, 0.0017, 0.054], ["Si", 0.6663, 0.1679, 0.0534], ["Si", 0.833, 0.5001, 0.0536], ["Si", 0.0005, 0.8343, 0.054], ["Si", 0.0004, 0.3344, 0.0533], ["C", 0.1667, 0.5, 0.0672], ["C", 0.3333, 0.8333, 0.0672], ["C", 0.1667, 1.0, 0.0672], ["C", 0.3333, 0.3333, 0.0672], ["C", 0.5, 0.6667, 0.0672], ["C", 0.5, 0.1667, 0.0672], ["C", 0.6667, 0.5, 0.0672], ["C", 0.8333, 0.8333, 0.0672], ["C", 0.6667, 1.0, 0.0672], ["C", 0.8333, 0.3333, 0.0672], ["C", 0.0, 0.6667, 0.0672], ["C", 0.0, 0.1667, 0.0672], ["Si", 0.1667, 0.5, 0.1076], ["Si", 0.3333, 0.8333, 0.1076], ["Si", 0.1667, 1.0, 0.1076], ["Si", 0.3333, 0.3333, 0.1076], ["Si", 0.5, 0.6667, 0.1076], ["Si", 0.5, 0.1667, 0.1076], ["Si", 0.6667, 0.5, 0.1076], ["Si", 0.8333, 0.8333, 0.1076], ["Si", 0.6667, 1.0, 0.1076], ["Si", 0.8333, 0.3333, 0.1076], ["Si", 0.0, 0.6667, 0.1076], ["Si", 0.0, 0.1667, 0.1076], ["C", 0.1667, 0.6667, 0.1211], ["C", 0.3333, 0.0, 0.1211], ["C", 0.1667, 0.1667, 0.1211], ["C", 0.3333, 0.5, 0.1211], ["C", 0.5, 0.8333, 0.1211], ["C", 0.5, 0.3333, 0.1211], ["C", 0.6667, 0.6667, 0.1211], ["C", 0.8333, 0.0, 0.1211], ["C", 0.6667, 0.1667, 0.1211], ["C", 0.8333, 0.5, 0.1211], ["C", 0.0, 0.8333, 0.1211], ["C", 0.0, 0.3333, 0.1211], ["Si", 0.1667, 0.6667, 0.1615], ["Si", 0.3333, 0.0, 0.1615], ["Si", 0.1667, 0.1667, 0.1615], ["Si", 0.3333, 0.5, 0.1615], ["Si", 0.5, 0.8333, 0.1615], ["Si", 0.5, 0.3333, 0.1615], ["Si", 0.6667, 0.6667, 0.1615], ["Si", 0.8333, 0.0, 0.1615], ["Si", 0.6667, 0.1667, 0.1615], ["Si", 0.8333, 0.5, 0.1615], ["Si", 0.0, 0.8333, 0.1615], ["Si", 0.0, 0.3333, 0.1615], ["C", 1.0, 0.5, 0.1748], ["C", 0.1667, 0.8333, 0.1748], ["C", 0.0, 0.0, 0.1748], ["C", 0.1667, 0.3333, 0.1748], ["C", 0.3333, 0.6667, 0.1748], ["C", 0.3333, 0.1667, 0.1748], ["C", 0.5, 0.5, 0.1748], ["C", 0.6667, 0.8333, 0.1748], ["C", 0.5, 1.0, 0.1748], ["C", 0.6667, 0.3333, 0.1748], ["C", 0.8333, 0.6667, 0.1748], ["C", 0.8333, 0.1667, 0.1748], ["Si", 1.0, 0.5, 0.2153], ["Si", 0.1667, 0.8333, 0.2153], ["Si", 0.0, 0.0, 0.2153], ["Si", 0.1667, 0.3333, 0.2153], ["Si", 0.3333, 0.6667, 0.2153], ["Si", 0.3333, 0.1667, 0.2153], ["Si", 0.5, 0.5, 0.2153], ["Si", 0.6667, 0.8333, 0.2153], ["Si", 0.5, 1.0, 0.2153], ["Si", 0.6667, 0.3333, 0.2153], ["Si", 0.8333, 0.6667, 0.2153], ["Si", 0.8333, 0.1667, 0.2153], ["C", 0.1667, 0.6667, 0.2287], ["C", 0.3333, 0.0, 0.2287], ["C", 0.1667, 0.1667, 0.2287], ["C", 0.3333, 0.5, 0.2287], ["C", 0.5, 0.8333, 0.2287], ["C", 0.5, 0.3333, 0.2287], ["C", 0.6667, 0.6667, 0.2287], ["C", 0.8333, 0.0, 0.2287], ["C", 0.6667, 0.1667, 0.2287], ["C", 0.8333, 0.5, 0.2287], ["C", 0.0, 0.8333, 0.2287], ["C", 0.0, 0.3333, 0.2287], ["H", 0.1667, 0.6667, 0.2516], ["H", 0.3333, 0.0, 0.2516], ["H", 0.1667, 0.1667, 0.2516], ["H", 0.3333, 0.5, 0.2516], ["H", 0.5, 0.8333, 0.2516], ["H", 0.5, 0.3333, 0.2516], ["H", 0.6667, 0.6667, 0.2516], ["H", 0.8333, 0.0, 0.2516], ["H", 0.6667, 0.1667, 0.2516], ["H", 0.8333, 0.5, 0.2516], ["H", 0.0, 0.8333, 0.2516], ["H", 0.0, 0.3333, 0.2516], ["Sc", 0.6831, 0.5501, 0.9406], ["Sc", 0.0551, 0.3641, 0.8932], ["O", 0.671, 0.3312, 0.6193], ["O", 0.6531, 0.3608, 0.6804], ["Sc", 0.8423, 0.0443, 0.9391], ["O", 0.5176, 0.5176, 0.6226], ["O", 0.7365, 0.9973, 0.7298], ["O", 0.3984, 0.941, 0.7938], ["Sc", 0.4473, 0.1012, 0.9352], ["Sc", 0.6749, 0.5271, 0.7028], ["Sc", 0.8428, 0.9065, 0.8823], ["O", 0.6414, 0.8771, 0.7879], ["Sc", 0.0158, 0.9236, 0.8267], ["Ca", 0.2093, 0.5306, 0.7499], ["Sc", 0.1983, 0.8309, 0.7069], ["O", 0.0054, 0.0163, 0.9659], ["O", 0.6456, 0.3961, 0.7395], ["O", 0.6218, 0.185, 0.9127], ["Sc", 0.6932, 0.9966, 0.6497], ["O", 0.5615, 0.2976, 0.8117], ["O", 0.0195, 0.0897, 0.6868], ["O", 0.6968, 0.8649, 0.9652], ["O", 0.3709, 0.0021, 0.7261], ["O", 0.8643, 0.7522, 0.8541], ["Ca", 0.3272, 0.4902, 0.6532], ["O", 0.4615, 0.9981, 0.8518], ["O", 0.6907, 0.9203, 0.9074], ["O", 0.6573, 0.5776, 0.7889], ["Sc", 0.1904, 0.1977, 0.9372], ["O", 0.4959, 0.9976, 0.9649], ["Sc", 0.9946, 0.8549, 0.9385], ["O", 0.3757, 0.4354, 0.7701], ["Sc", 0.9013, 0.6358, 0.8886], ["O", 0.0882, 0.2588, 0.7376], ["O", 0.1884, 0.8346, 0.6205], ["O", 0.0705, 0.9283, 0.7327], ["O", 0.8222, 0.1596, 0.6221], ["O", 0.5132, 0.5192, 0.9633], ["O", 0.9782, 0.4906, 0.9635], ["Sc", 0.4019, 0.096, 0.8186], ["O", 0.2189, 0.0178, 0.8443], ["Sc", 0.3501, 0.8224, 0.6456], ["Ca", 0.225, 0.1618, 0.7131], ["Ca", 0.8513, 0.9266, 0.7631], ["O", 0.5122, 0.9911, 0.6223], ["O", 0.4536, 0.7057, 0.7409], ["O", 0.7605, 0.7288, 0.7283], ["Sc", 0.1457, 0.132, 0.6467], ["O", 0.3447, 0.3535, 0.8419], ["O", 0.3387, 0.6648, 0.6216], ["Sc", 0.024, 0.7158, 0.6477], ["Sc", 0.6985, 0.6951, 0.6459], ["O", 0.1278, 0.3939, 0.7936], ["O", 0.7596, 0.8716, 0.6739], ["Ca", 0.153, 0.6667, 0.9373], ["O", 0.3115, 0.1488, 0.6206], ["O", 0.0042, 0.0641, 0.8572], ["O", 0.7069, 0.9823, 0.85], ["Sc", 0.526, 0.6542, 0.7787], ["Sc", 0.9078, 0.1518, 0.709], ["Ca", 0.5047, 0.8101, 0.9394], ["Sc", 0.9305, 0.8685, 0.696], ["O", 0.0217, 0.8231, 0.7903], ["O", 0.0016, 0.0731, 0.7977], ["O", 0.3043, 0.145, 0.7779], ["O", 0.8737, 0.2076, 0.9082], ["O", 0.8147, 0.737, 0.9125], ["Sc", 0.5163, 0.3576, 0.7737], ["Sc", 0.6175, 0.0372, 0.8861], ["O", 0.5073, 0.8723, 0.6765], ["O", 0.213, 0.3195, 0.9026], ["O", 0.5502, 0.595, 0.6817], ["O", 0.1155, 0.9077, 0.6752], ["O", 0.4083, 0.9131, 0.9085], ["O", 0.1674, 0.315, 0.6231], ["Sc", 0.2541, 0.4667, 0.8274], ["O", 0.8261, 0.1839, 0.9649], ["O", 0.8479, 0.6848, 0.9659], ["O", 0.9938, 0.9908, 0.6208], ["O", 0.3019, 0.1144, 0.9029], ["Ca", 0.8312, 0.3501, 0.6494], ["O", 0.0918, 0.801, 0.9035], ["Sc", 0.5334, 0.8832, 0.8232], ["O", 0.9997, 0.509, 0.9038], ["Ca", 0.4954, 0.314, 0.6456], ["O", 0.3345, 0.1704, 0.9634], ["O", 0.7369, 0.4679, 0.9079], ["O", 0.6675, 0.3542, 0.963], ["Ca", 0.5955, 0.4985, 0.835], ["O", 0.7799, 0.1735, 0.6815], ["Ca", 0.5171, 0.9325, 0.7545], ["Sc", 0.167, 0.2436, 0.7765], ["O", 0.0813, 0.3786, 0.8521], ["O", 0.4363, 0.6611, 0.8192], ["Ca", 0.6014, 0.1824, 0.7079], ["O", 0.3055, 0.2809, 0.673], ["O", 0.8479, 0.6649, 0.6765], ["O", 0.1619, 0.3209, 0.9641], ["O", 0.3202, 0.6628, 0.9646], ["Ca", 0.9164, 0.1735, 0.8288], ["Sc", 0.5978, 0.7834, 0.7046], ["Sc", 0.2164, 0.1955, 0.8704], ["O", 0.1342, 0.7089, 0.7439], ["Ca", 0.8719, 0.6378, 0.7612], ["O", 0.9972, 0.024, 0.9148], ["Sc", 0.2783, 0.9416, 0.8817], ["Sc", 0.2004, 0.9208, 0.7655], ["O", 0.1821, 0.701, 0.6738], ["Sc", 0.8135, 0.3431, 0.9316], ["O", 0.8436, 0.6761, 0.6205], ["O", 0.6676, 0.834, 0.6207], ["O", 0.1525, 0.8442, 0.9639], ["O", 0.0021, 0.53, 0.6227]]}, "structure_after_r2scan": {"lattice_angstrom": [[9.228, 5.328, 0.0], [-9.228, 5.328, 0.0], [0.0, 0.0, 46.786]], "sites_fractional": [["Si", 0.9995, 0.5009, 0.5873], ["Si", 0.1706, 0.8321, 0.5859], ["Si", 0.9971, 0.9956, 0.5859], ["Si", 0.165, 0.3298, 0.5867], ["Si", 0.3355, 0.6644, 0.5851], ["Si", 0.3278, 0.161, 0.586], ["Si", 0.5025, 0.5005, 0.5867], ["Si", 0.6673, 0.8307, 0.5851], ["Si", 0.5049, 0.9991, 0.5865], ["Si", 0.6666, 0.3315, 0.5856], ["Si", 0.8376, 0.6663, 0.5853], ["Si", 0.8316, 0.163, 0.5866], ["C", 0.1676, 0.6644, 0.5727], ["C", 0.3366, 0.9987, 0.5732], ["C", 0.1639, 0.164, 0.5723], ["C", 0.3338, 0.4969, 0.5732], ["C", 0.5013, 0.8318, 0.5722], ["C", 0.4976, 0.331, 0.5734], ["C", 0.6689, 0.6651, 0.5726], ["C", 0.8323, 0.998, 0.5723], ["C", 0.6674, 0.1652, 0.5724], ["C", 0.8339, 0.4989, 0.5723], ["C", 0.0037, 0.8324, 0.5725], ["C", 0.9992, 0.3327, 0.574], ["Si", 0.1664, 0.6659, 0.5322], ["Si", 0.3341, 0.9997, 0.5323], ["Si", 0.166, 0.1663, 0.5321], ["Si", 0.3333, 0.499, 0.5323], ["Si", 0.5003, 0.8334, 0.5319], ["Si", 0.4992, 0.333, 0.5324], ["Si", 0.667, 0.6661, 0.532], ["Si", 0.8331, 0.9999, 0.532], ["Si", 0.6666, 0.1661, 0.5321], ["Si", 0.8336, 0.4998, 0.5321], ["Si", 0.0009, 0.8332, 0.532], ["Si", 0.9996, 0.3333, 0.5327], ["C", 0.1667, 0.5, 0.5186], ["C", 0.3333, 0.8333, 0.5186], ["C", 0.1667, 1.0, 0.5186], ["C", 0.3333, 0.3333, 0.5186], ["C", 0.5, 0.6667, 0.5186], ["C", 0.5, 0.1667, 0.5186], ["C", 0.6667, 0.5, 0.5186], ["C", 0.8333, 0.8333, 0.5186], ["C", 0.6667, 1.0, 0.5186], ["C", 0.8333, 0.3333, 0.5186], ["C", 0.0, 0.6667, 0.5186], ["C", 0.0, 0.1667, 0.5186], ["Si", 0.1667, 0.5, 0.4781], ["Si", 0.3333, 0.8333, 0.4781], ["Si", 0.1667, 1.0, 0.4781], ["Si", 0.3333, 0.3333, 0.4781], ["Si", 0.5, 0.6667, 0.4781], ["Si", 0.5, 0.1667, 0.4781], ["Si", 0.6667, 0.5, 0.4781], ["Si", 0.8333, 0.8333, 0.4781], ["Si", 0.6667, 1.0, 0.4781], ["Si", 0.8333, 0.3333, 0.4781], ["Si", 0.0, 0.6667, 0.4781], ["Si", 0.0, 0.1667, 0.4781], ["C", 0.1667, 0.6667, 0.4646], ["C", 0.3333, 0.0, 0.4646], ["C", 0.1667, 0.1667, 0.4646], ["C", 0.3333, 0.5, 0.4646], ["C", 0.5, 0.8333, 0.4646], ["C", 0.5, 0.3333, 0.4646], ["C", 0.6667, 0.6667, 0.4646], ["C", 0.8333, 0.0, 0.4646], ["C", 0.6667, 0.1667, 0.4646], ["C", 0.8333, 0.5, 0.4646], ["C", 0.0, 0.8333, 0.4646], ["C", 0.0, 0.3333, 0.4646], ["Si", 0.1667, 0.6667, 0.4243], ["Si", 0.3333, 0.0, 0.4243], ["Si", 0.1667, 0.1667, 0.4243], ["Si", 0.3333, 0.5, 0.4243], ["Si", 0.5, 0.8333, 0.4243], ["Si", 0.5, 0.3333, 0.4243], ["Si", 0.6667, 0.6667, 0.4243], ["Si", 0.8333, 0.0, 0.4243], ["Si", 0.6667, 0.1667, 0.4243], ["Si", 0.8333, 0.5, 0.4243], ["Si", 0.0, 0.8333, 0.4243], ["Si", 0.0, 0.3333, 0.4243], ["C", 1.0, 0.5, 0.411], ["C", 0.1667, 0.8333, 0.411], ["C", 0.0, 0.0, 0.411], ["C", 0.1667, 0.3333, 0.411], ["C", 0.3333, 0.6667, 0.411], ["C", 0.3333, 0.1667, 0.411], ["C", 0.5, 0.5, 0.411], ["C", 0.6667, 0.8333, 0.411], ["C", 0.5, 1.0, 0.411], ["C", 0.6667, 0.3333, 0.411], ["C", 0.8333, 0.6667, 0.411], ["C", 0.8333, 0.1667, 0.411], ["Si", 1.0, 0.5, 0.3705], ["Si", 0.1667, 0.8333, 0.3705], ["Si", 0.0, 0.0, 0.3705], ["Si", 0.1667, 0.3333, 0.3705], ["Si", 0.3333, 0.6667, 0.3705], ["Si", 0.3333, 0.1667, 0.3705], ["Si", 0.5, 0.5, 0.3705], ["Si", 0.6667, 0.8333, 0.3705], ["Si", 0.5, 1.0, 0.3705], ["Si", 0.6667, 0.3333, 0.3705], ["Si", 0.8333, 0.6667, 0.3705], ["Si", 0.8333, 0.1667, 0.3705], ["C", 0.1667, 0.6667, 0.357], ["C", 0.3333, 0.0, 0.357], ["C", 0.1667, 0.1667, 0.357], ["C", 0.3333, 0.5, 0.357], ["C", 0.5, 0.8333, 0.357], ["C", 0.5, 0.3333, 0.357], ["C", 0.6667, 0.6667, 0.357], ["C", 0.8333, 0.0, 0.357], ["C", 0.6667, 0.1667, 0.357], ["C", 0.8333, 0.5, 0.357], ["C", 0.0, 0.8333, 0.357], ["C", 0.0, 0.3333, 0.357], ["H", 0.1667, 0.6667, 0.3341], ["H", 0.3333, 0.0, 0.3341], ["H", 0.1667, 0.1667, 0.3341], ["H", 0.3333, 0.5, 0.3341], ["H", 0.5, 0.8333, 0.3341], ["H", 0.5, 0.3333, 0.3341], ["H", 0.6667, 0.6667, 0.3341], ["H", 0.8333, 0.0, 0.3341], ["H", 0.6667, 0.1667, 0.3341], ["H", 0.8333, 0.5, 0.3341], ["H", 0.0, 0.8333, 0.3341], ["H", 0.0, 0.3333, 0.3341], ["Si", 0.993, 0.4964, 0.9985], ["Si", 0.1643, 0.8355, 0.999], ["Si", 0.0008, 0.0043, 0.0013], ["Si", 0.165, 0.3329, 0.999], ["Si", 0.3274, 0.6629, 0.9996], ["Si", 0.3338, 0.1678, 0.9993], ["Si", 0.4993, 0.504, 0.9986], ["Si", 0.6724, 0.8384, 0.0004], ["Si", 0.4987, 0.9976, 0.0001], ["Si", 0.6649, 0.3366, 0.9991], ["Si", 0.8349, 0.6692, 0.0014], ["Si", 0.8314, 0.171, 0.9998], ["C", 0.1617, 0.6666, 0.0123], ["C", 0.3325, 0.0004, 0.0127], ["C", 0.1685, 0.1685, 0.0133], ["C", 0.3316, 0.4992, 0.0128], ["C", 0.4995, 0.8312, 0.0128], ["C", 0.4986, 0.3357, 0.0123], ["C", 0.6671, 0.6687, 0.0132], ["C", 0.8351, 0.0058, 0.0138], ["C", 0.6641, 0.1686, 0.0128], ["C", 0.831, 0.5003, 0.0135], ["C", 0.0002, 0.8367, 0.0136], ["C", 0.9996, 0.3347, 0.0128], ["Si", 0.1653, 0.6664, 0.0531], ["Si", 0.3329, 0.9999, 0.0534], ["Si", 0.1673, 0.1672, 0.0537], ["Si", 0.333, 0.4995, 0.0533], ["Si", 0.4998, 0.8325, 0.0535], ["Si", 0.4997, 0.3337, 0.0532], ["Si", 0.6662, 0.6667, 0.0537], ["Si", 0.8337, 0.0013, 0.054], ["Si", 0.6662, 0.1673, 0.0535], ["Si", 0.8328, 0.4996, 0.0537], ["Si", 0.0003, 0.8339, 0.054], ["Si", 0.0002, 0.3337, 0.0534], ["C", 0.1667, 0.5, 0.0672], ["C", 0.3333, 0.8333, 0.0672], ["C", 0.1667, 1.0, 0.0672], ["C", 0.3333, 0.3333, 0.0672], ["C", 0.5, 0.6667, 0.0672], ["C", 0.5, 0.1667, 0.0672], ["C", 0.6667, 0.5, 0.0672], ["C", 0.8333, 0.8333, 0.0672], ["C", 0.6667, 1.0, 0.0672], ["C", 0.8333, 0.3333, 0.0672], ["C", 0.0, 0.6667, 0.0672], ["C", 0.0, 0.1667, 0.0672], ["Si", 0.1667, 0.5, 0.1076], ["Si", 0.3333, 0.8333, 0.1076], ["Si", 0.1667, 1.0, 0.1076], ["Si", 0.3333, 0.3333, 0.1076], ["Si", 0.5, 0.6667, 0.1076], ["Si", 0.5, 0.1667, 0.1076], ["Si", 0.6667, 0.5, 0.1076], ["Si", 0.8333, 0.8333, 0.1076], ["Si", 0.6667, 1.0, 0.1076], ["Si", 0.8333, 0.3333, 0.1076], ["Si", 0.0, 0.6667, 0.1076], ["Si", 0.0, 0.1667, 0.1076], ["C", 0.1667, 0.6667, 0.1211], ["C", 0.3333, 0.0, 0.1211], ["C", 0.1667, 0.1667, 0.1211], ["C", 0.3333, 0.5, 0.1211], ["C", 0.5, 0.8333, 0.1211], ["C", 0.5, 0.3333, 0.1211], ["C", 0.6667, 0.6667, 0.1211], ["C", 0.8333, 0.0, 0.1211], ["C", 0.6667, 0.1667, 0.1211], ["C", 0.8333, 0.5, 0.1211], ["C", 0.0, 0.8333, 0.1211], ["C", 0.0, 0.3333, 0.1211], ["Si", 0.1667, 0.6667, 0.1615], ["Si", 0.3333, 0.0, 0.1615], ["Si", 0.1667, 0.1667, 0.1615], ["Si", 0.3333, 0.5, 0.1615], ["Si", 0.5, 0.8333, 0.1615], ["Si", 0.5, 0.3333, 0.1615], ["Si", 0.6667, 0.6667, 0.1615], ["Si", 0.8333, 0.0, 0.1615], ["Si", 0.6667, 0.1667, 0.1615], ["Si", 0.8333, 0.5, 0.1615], ["Si", 0.0, 0.8333, 0.1615], ["Si", 0.0, 0.3333, 0.1615], ["C", 1.0, 0.5, 0.1748], ["C", 0.1667, 0.8333, 0.1748], ["C", 0.0, 0.0, 0.1748], ["C", 0.1667, 0.3333, 0.1748], ["C", 0.3333, 0.6667, 0.1748], ["C", 0.3333, 0.1667, 0.1748], ["C", 0.5, 0.5, 0.1748], ["C", 0.6667, 0.8333, 0.1748], ["C", 0.5, 1.0, 0.1748], ["C", 0.6667, 0.3333, 0.1748], ["C", 0.8333, 0.6667, 0.1748], ["C", 0.8333, 0.1667, 0.1748], ["Si", 1.0, 0.5, 0.2153], ["Si", 0.1667, 0.8333, 0.2153], ["Si", 0.0, 0.0, 0.2153], ["Si", 0.1667, 0.3333, 0.2153], ["Si", 0.3333, 0.6667, 0.2153], ["Si", 0.3333, 0.1667, 0.2153], ["Si", 0.5, 0.5, 0.2153], ["Si", 0.6667, 0.8333, 0.2153], ["Si", 0.5, 1.0, 0.2153], ["Si", 0.6667, 0.3333, 0.2153], ["Si", 0.8333, 0.6667, 0.2153], ["Si", 0.8333, 0.1667, 0.2153], ["C", 0.1667, 0.6667, 0.2287], ["C", 0.3333, 0.0, 0.2287], ["C", 0.1667, 0.1667, 0.2287], ["C", 0.3333, 0.5, 0.2287], ["C", 0.5, 0.8333, 0.2287], ["C", 0.5, 0.3333, 0.2287], ["C", 0.6667, 0.6667, 0.2287], ["C", 0.8333, 0.0, 0.2287], ["C", 0.6667, 0.1667, 0.2287], ["C", 0.8333, 0.5, 0.2287], ["C", 0.0, 0.8333, 0.2287], ["C", 0.0, 0.3333, 0.2287], ["H", 0.1667, 0.6667, 0.2516], ["H", 0.3333, 0.0, 0.2516], ["H", 0.1667, 0.1667, 0.2516], ["H", 0.3333, 0.5, 0.2516], ["H", 0.5, 0.8333, 0.2516], ["H", 0.5, 0.3333, 0.2516], ["H", 0.6667, 0.6667, 0.2516], ["H", 0.8333, 0.0, 0.2516], ["H", 0.6667, 0.1667, 0.2516], ["H", 0.8333, 0.5, 0.2516], ["H", 0.0, 0.8333, 0.2516], ["H", 0.0, 0.3333, 0.2516], ["Sc", 0.6785, 0.5348, 0.9415], ["Sc", 0.0411, 0.3421, 0.8921], ["O", 0.6661, 0.3303, 0.62], ["O", 0.6243, 0.3127, 0.6826], ["Sc", 0.8351, 0.0294, 0.9393], ["O", 0.5143, 0.5141, 0.6224], ["O", 0.7246, 0.9655, 0.7298], ["O", 0.4057, 0.9139, 0.7966], ["Sc", 0.4327, 0.0773, 0.9358], ["Sc", 0.6647, 0.4936, 0.7028], ["Sc", 0.831, 0.8826, 0.8828], ["O", 0.6277, 0.8379, 0.7893], ["Sc", 0.0013, 0.8881, 0.8267], ["Ca", 0.1938, 0.4814, 0.7499], ["Sc", 0.2195, 0.7735, 0.7061], ["O", 0.0041, 0.0109, 0.9654], ["O", 0.6418, 0.3855, 0.7421], ["O", 0.6097, 0.1644, 0.9136], ["Sc", 0.6968, 0.9836, 0.6486], ["O", 0.5475, 0.2629, 0.8121], ["O", 0.0226, 0.0528, 0.6844], ["O", 0.6958, 0.8575, 0.9656], ["O", 0.3578, 0.9595, 0.7279], ["O", 0.8564, 0.7239, 0.8543], ["Ca", 0.3169, 0.4971, 0.6535], ["O", 0.4516, 0.9724, 0.8533], ["O", 0.6818, 0.9001, 0.9078], ["O", 0.6346, 0.5418, 0.791], ["Sc", 0.1832, 0.1871, 0.9388], ["O", 0.4946, 0.9869, 0.9652], ["Sc", 0.989, 0.841, 0.9386], ["O", 0.3565, 0.399, 0.7696], ["Sc", 0.8925, 0.6155, 0.8891], ["O", 0.0813, 0.2366, 0.7347], ["O", 0.1807, 0.8255, 0.6216], ["O", 0.0476, 0.943, 0.7368], ["O", 0.8199, 0.1522, 0.6218], ["O", 0.5121, 0.5161, 0.9635], ["O", 0.9721, 0.4818, 0.9637], ["Sc", 0.3881, 0.0599, 0.8193], ["O", 0.2032, 0.9793, 0.8444], ["Sc", 0.35, 0.8186, 0.6443], ["Ca", 0.2254, 0.142, 0.7102], ["Ca", 0.8349, 0.8844, 0.7642], ["O", 0.5133, 0.9866, 0.6222], ["O", 0.4392, 0.6763, 0.7408], ["O", 0.7543, 0.7, 0.7278], ["Sc", 0.1401, 0.1459, 0.6439], ["O", 0.3257, 0.3158, 0.8423], ["O", 0.344, 0.6672, 0.6204], ["Sc", 0.0175, 0.6853, 0.6476], ["Sc", 0.6953, 0.6803, 0.6459], ["O", 0.1063, 0.3432, 0.7922], ["O", 0.7573, 0.8522, 0.6752], ["Ca", 0.1469, 0.6518, 0.9378], ["O", 0.308, 0.1495, 0.6209], ["O", 0.9918, 0.0337, 0.8562], ["O", 0.696, 0.9539, 0.8508], ["Sc", 0.5048, 0.619, 0.7801], ["Sc", 0.9049, 0.1095, 0.7076], ["Ca", 0.5006, 0.7926, 0.9406], ["Sc", 0.9325, 0.8353, 0.6977], ["O", 0.0023, 0.7867, 0.7891], ["O", 0.9847, 0.0351, 0.7975], ["O", 0.2911, 0.1096, 0.7775], ["O", 0.8603, 0.1875, 0.9074], ["O", 0.8066, 0.7186, 0.9125], ["Sc", 0.4997, 0.325, 0.7743], ["Sc", 0.6089, 0.0176, 0.8871], ["O", 0.5059, 0.8778, 0.6776], ["O", 0.1981, 0.2957, 0.9018], ["O", 0.5482, 0.5753, 0.6818], ["O", 0.1139, 0.8452, 0.682], ["O", 0.399, 0.8893, 0.9094], ["O", 0.165, 0.3231, 0.6221], ["Sc", 0.2319, 0.4234, 0.8264], ["O", 0.8246, 0.1751, 0.9645], ["O", 0.8441, 0.6758, 0.9659], ["O", 0.9898, 0.9903, 0.6205], ["O", 0.2913, 0.0893, 0.9027], ["Ca", 0.8202, 0.3312, 0.6496], ["O", 0.0827, 0.7806, 0.9042], ["Sc", 0.5191, 0.8495, 0.8245], ["O", 0.9942, 0.4907, 0.9038], ["Ca", 0.4883, 0.3132, 0.6464], ["O", 0.3322, 0.1634, 0.9632], ["O", 0.7291, 0.4485, 0.9083], ["O", 0.6665, 0.3489, 0.9634], ["Ca", 0.5766, 0.4539, 0.8366], ["O", 0.7921, 0.1544, 0.6806], ["Ca", 0.5096, 0.9037, 0.7567], ["Sc", 0.1452, 0.1941, 0.7739], ["O", 0.0587, 0.3502, 0.8505], ["O", 0.4074, 0.6239, 0.8188], ["Ca", 0.5804, 0.1071, 0.7021], ["O", 0.2926, 0.2819, 0.6725], ["O", 0.8372, 0.6279, 0.6761], ["O", 0.1611, 0.3172, 0.9641], ["O", 0.3145, 0.6528, 0.9651], ["Ca", 0.9017, 0.139, 0.8279], ["Sc", 0.5986, 0.7594, 0.706], ["Sc", 0.1973, 0.1599, 0.8718], ["O", 0.1105, 0.6766, 0.7419], ["Ca", 0.8423, 0.5884, 0.7631], ["O", 0.9873, 0.0054, 0.9139], ["Sc", 0.2681, 0.9146, 0.8824], ["Sc", 0.1711, 0.8911, 0.7615], ["O", 0.1992, 0.6542, 0.6713], ["Sc", 0.8056, 0.3258, 0.9325], ["O", 0.8483, 0.6739, 0.6208], ["O", 0.6675, 0.8244, 0.6207], ["O", 0.1529, 0.8393, 0.9635], ["O", 0.9949, 0.5136, 0.6227]]}, "definitions": "The barrier for holes is the channel's valence edge less the insulator's, and that for electrons is the insulator's conduction edge less the channel's. By our own rule, the glass's valence edge passes over one filled level for every 20 anions, which in oxides usually puts it 0.2 to 0.7 eV under the highest, and with nitrogen can put it further. Its conduction edge passes over up to as many empty levels that are spread over fewer than ten atoms.", "run_times": ["r²SCAN and HSE06 on the channel's crystal (8 atoms): 8 s on 16 vCPUs (Intel Xeon).", "melt, quench and vibrations of the glass with PET-MAD, 6 runs (108 atoms): 1,575 to 2,418 s each on 4 vCPUs (AMD EPYC, Intel Xeon).", "r²SCAN relaxation of the glass in the DFT code, 6 runs (108 atoms): 128 to 762 s each on 16 vCPUs (AMD EPYC, Intel Xeon).", "levels of the glass in the DFT code, once with HSE06 and twice with dielectric-dependent PBE0, 6 runs (108 atoms): 433 to 566 s each on 16 vCPUs (AMD EPYC, Intel Xeon).", "melt and quench of the insulator on the channel with PET-MAD, 10 runs (281 atoms): 649 to 3,002 s each on 16 vCPUs (AMD EPYC, Intel Xeon).", "r²SCAN relaxation of the stack in the DFT code, 10 runs (377 atoms): 281 to 489 s each on 16 vCPUs (Intel Xeon)."]}